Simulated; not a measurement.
{"formula": "AlN", "space_group": "F-43m", "property": "the optical frequencies, with the atoms that move in each", "method": {"name": "lattice dynamics at Γ, starting from the crystal as relaxed in SCAN", "program": "VASP 6.6.1", "run_in": "SCAN", "as_run": ["VASP calculated the vibrations at Γ from displacements in SCAN, for the relaxed crystal."], "in_general": "The harmonic frequencies at the zone centre of the primitive cell are calculated in the ground state's own method and magnetic order, for a metal or an insulator. They leave out the longitudinal shift, anharmonicity and the rest of the zone, so they can't show that a crystal is stable. Against 15 or more crystals' measurements, r²SCAN's and HSE06's highest frequency was typically 2 or 3% off, more if soft. Our DFT code gives the force constants, or VASP the forces on displaced atoms, from which our own scripts take them. The scripts impose the crystal's symmetry and the acoustic sum rule, and find the modes."}, "notes": ["VASP calculated the vibrations at Γ from displacements in SCAN, for the relaxed crystal."], "structure": {"cell": {"a": 4.361}, "sites": [["Al", "4a", 0, 0, 0], ["N", "4c", 0.25, 0.25, 0.25]], "relaxed_in": "SCAN", "starting_structure": "a calculated one from the Materials Cloud three-dimensional crystals database, as copied in the data set Massive Atomic Diversity"}, "values": {"lowest_optical_vibration_at_Γ_in_cm⁻¹": 670, "highest_vibration_at_Γ_without_the_longitudinal_shift_in_cm⁻¹": 670}, "notes_on_the_results": {"notes": ["Optical vibrations at Γ in cm⁻¹: 670 (×3). Its kinetic energy is 66% N and 34% Al. In a polar crystal these are the transverse frequencies.", "Each element's frequency in cm⁻¹, if one of its atoms moved in every primitive cell, all in step, with the other atoms held, as a root mean square over sites and directions: Al 392 and N 544. That leaves out the forces between an atom and its own copies, the nearest 3.1 Å away, so an atom that moved alone could be far faster. The root mean square of all the frequencies at Γ, with the three acoustic ones as zero, is 474 cm⁻¹."]}, "run_times": {"this_calculation": ["VASP, SCAN forces in one displaced cell for Γ phonons, 4 runs (2 atoms, 432 k-points): 22 to 27 s each on 16 vCPUs (AMD EPYC), summing to 97 s."]}}